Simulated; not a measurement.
{"formula": "BaSm2CuO5", "space_group": "Pnma", "property": "magnetic ordering temperature, exchange couplings and magnons", "method": {"name": "r²SCAN+U (U = 3 eV on Cu) fit to collinear orders' energies, with a classical Monte Carlo", "program": "Our DFT code and UppASD 6.0.2", "known_error": "Our tests had too few crystals with such spins to give its error."}, "notes": ["The couplings are from the energies of collinear orders, with the relaxed crystal held. 15 runs were made, in cells of up to 72 atoms. The k-meshes have 8 to 16 points.", "Without a U, this fit gave KCuF₃ five times its measured temperature, so with spins on Cu its temperatures may be far too high.", "The Curie–Weiss temperature is much rougher than an ordering temperature, and can have the wrong sign where couplings compete.", "A coupling's neighbours are the number of such pairs that an atom of its first site has, on average.", "With the same couplings, quantum spins S would have mean-field and Curie–Weiss temperatures (S + 1)/S times as large as these classical ones.", "With a U the couplings and magnons may still be too strong. Classical spins order too low, which can hide that in the temperature.", "The remaining notes are on the crystal's structure and ground state.", "Sm is calculated as trivalent, with its 4f electrons held in the core, so their moment and levels are left out. Its PAW file is pslibrary's, regenerated with an added f projector that was set by agreement with VASP.", "Sm's empty 4f level may really lie below the conduction band, and narrow the gap.", "In our tests on ten oxides and oxychlorides of divalent Cu, the gap in r²SCAN with a U missed measured ones by 0.4 eV on average, and was from 1.0 too narrow to 0.4 too wide.", "r²SCAN+U can choose the wrong magnetic order, or give one to a crystal that really has none."], "caution": "Some of these results are doubtful; see the notes after them.", "structure": {"cell": {"a": 12.379, "b": 5.76, "c": 7.295}, "sites": [["Ba", "4c", 0.0936, 0.25, 0.0685], ["Sm", "4c", 0.2116, 0.25, 0.6134], ["Sm", "4c", 0.4258, 0.25, 0.8951], ["Cu", "4c", 0.3398, 0.25, 0.2848], ["O", "4c", 0.402, 0.25, 0.5752], ["O", "8d", 0.0675, 0.5107, 0.6675], ["O", "8d", 0.2276, 0.0078, 0.3501]], "relaxed_in": "r²SCAN+U (U = 3 eV on Cu)", "starting_structure": "a measured one from the Crystallography Open Database"}, "values": {"neel_temperature_without_4f_moments_K": null, "mean_field_temperature_without_4f_moments_K": 25, "curie_weiss_temperature_without_4f_moments_K": -27, "model_keeps_the_order": true, "magnon_bandwidth_meV": 14, "mean_spins_with_what_they_induce_μB": {"Cu": 1.0}, "chief_couplings": [{"pair": "Cu–Cu", "distance_Å": 5.15, "neighbours": 4, "spins": "half opposed", "J_meV": 0.02}, {"pair": "Cu–Cu", "distance_Å": 5.76, "neighbours": 2, "spins": "opposed", "J_meV": -0.31}, {"pair": "Cu–Cu", "distance_Å": 6.42, "neighbours": 2, "spins": "half opposed", "J_meV": -0.36}, {"pair": "Cu–Cu", "distance_Å": 7.29, "neighbours": 2, "spins": "opposed", "J_meV": -0.02}, {"pair": "Cu–Cu", "distance_Å": 8.47, "neighbours": 4, "spins": "opposed", "J_meV": -1.44}]}, "ground_state": {"method": "r²SCAN+U", "program": "our DFT code", "energy_above_hull_meV_per_atom": 0, "magnetic_order_without_4f_moments": "antiferromagnetic"}, "notes_on_the_results": {"notes": ["They are fitted to E = −Σ J e·e over pairs of unit vectors, so a positive J favours parallel spins. There are 7 couplings, out to 8.5 Å, which take in those of longer bonds. Of the couplings, 2 are too small to tell from none, and taken as none. The fit misses the energies by 0.02 meV per spin, where those energies span 6.8 meV per spin. The 4f spins of Sm are left out, since those electrons are held in the core. So these results are for the other spins alone. In the real crystal the 4f spins couple to those, which can change the order, its temperature and its magnons, most where the other spins' own couplings are weak.", "All of one atom's couplings add up to: Cu +6.44 meV. In such a sum each counts as positive where it favours this order. In the model, parallel spins lie 6.8 meV per spin above this order, with the structure held.", "In the model this order is stable against every small turn, so no spiral, canting or other order lies lower.", "In a classical Monte Carlo (UppASD) it orders at 15 K, against 25 K in mean field. In one direction the order has next to no stiffness, so the Monte Carlo's figure depends much on the shape of the sample that was simulated, and isn't given as a value.", "The magnons are from linear spin-wave theory without anisotropy, and long waves travel at 11 km/s in the fastest direction and 1.2 in the slowest. But the long waves depend too much on distant couplings for that to be given as a value."]}, "run_times": {"this_property": ["Our DFT code, r²SCAN+U single point, 12 runs (spin-polarised): from 21 s (36 atoms, 16 k-points) to 53 s (72 atoms, 12 k-points) on 16 vCPUs, summing to 7.5 min.", "Our DFT code, r²SCAN+U single point, 3 runs (36 atoms, 16 k-points, spin-polarised): 52 to 87 s each on 4 vCPUs (AMD EPYC), summing to 3.4 min.", "UppASD, classical Heisenberg Monte Carlo temperature scan with the model's ground state and spin waves (8 spins and 56 couplings per cell, supercells of some thousands of spins): 45 s on 16 vCPUs (AMD EPYC).", "Together these used 2.4 vCPU-hours."]}}